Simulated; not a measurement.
{"formula": "Sr3Au11", "space_group": "Immm", "property": "Mössbauer parameters", "of": {"nucleus": "197Au"}, "method": {"name": "r²SCAN", "program": "dft", "known_error": "Those of linear gold(I) were 11 to 38% too small, and those of square-planar gold(III) up to 1.9 mm/s off, most of all where the measured one is near zero."}, "notes": ["Spin–orbit coupling is left out, which can move the gradients at and beside Au. In our tests it moved some heavy elements' by next to nothing, and Bi's in Bi₂Se₃ by over half.", "The line was fitted to shifts from −1.47 to +2.45 mm/s, so one outside that range may be further off."], "values": {"sites": {"Au1": {"isomer_shift_mm_per_s": null, "quadrupole_splitting_mm_per_s": -1.97, "Vzz_1e21_V_per_m2": -18.6, "asymmetry": 0.12, "Vzz_axis": "along b"}, "Au2": {"isomer_shift_mm_per_s": null, "quadrupole_splitting_mm_per_s": 1.44, "Vzz_1e21_V_per_m2": 13.1, "asymmetry": 0.49, "Vzz_axis": "along b"}, "Au3": {"isomer_shift_mm_per_s": null, "quadrupole_splitting_mm_per_s": 2.13, "Vzz_1e21_V_per_m2": 20.1, "asymmetry": 0.06, "Vzz_axis": "at 71° to its shortest bond (to Au)"}, "Au4": {"isomer_shift_mm_per_s": null, "quadrupole_splitting_mm_per_s": -1.65, "Vzz_1e21_V_per_m2": -15.1, "asymmetry": 0.43, "Vzz_axis": "towards a neighbouring Au"}}}, "structure": {"cell": {"a": 4.572, "b": 9.992, "c": 13.664}, "sites": [["Sr", "2a", 0, 0, 0], ["Sr", "4i", 0, 0, 0.3058], ["Au", "2d", 0.5, 0, 0.5], ["Au", "4h", 0, 0.1965, 0.5], ["Au", "8l", 0, 0.2786, 0.1248], ["Au", "8l", 0, 0.3643, 0.33]], "relaxed_in": "r²SCAN", "starting_structure": "a calculated one from the Alexandria database"}, "ground_state": {"method": "r²SCAN", "program": "dft", "energy_above_hull_meV_per_atom": 12, "magnetic_order": "none"}, "notes_on_the_results": {"notes": ["The parameters are for atoms at rest. Velocities are for the γ ray of 77.3 keV. The splitting has the sign of eQVzz, for the ground level's tabulated quadrupole moment Q of +547 mb (Stone, IAEA, INDC(NDS)-0833, 2021). A site's number counts its element's sites in the structure's order.", "At Au1 the isomer shift comes out as +1.75 mm/s.", "At Au2 the isomer shift comes out as +1.57 mm/s.", "At Au3 the isomer shift comes out as +3.01 mm/s.", "At Au4 the isomer shift comes out as +3.06 mm/s.", "By Löwdin's projections in the DFT code, Au1's d orbitals hold 9.76 electrons, and dxy + dx²−y² − (dxz + dyz)/2 − dz² is +0.01, with z along the axis of Vzz; Au3's d orbitals hold 9.75 electrons, and dxy + dx²−y² − (dxz + dyz)/2 − dz² is −0.01, with z along the axis of Vzz; Au4's d orbitals hold 9.74 electrons, and dxy + dx²−y² − (dxz + dyz)/2 − dz² is +0.01, with z along the axis of Vzz. These counts move charge from anions to cations, so they compare only between sites with like neighbours, and to about 0.03 electron. A positive imbalance makes Vzz more positive, but uneven p orbitals, which aren't counted, often outweigh it.", "The isomer shift is against a source in Pt, from the density at the nucleus by a straight line that is fitted to the measured shifts of 12 sites. It misses those by nearly a fifth of their range, so the shift isn't given as a value."]}, "run_times": {"this_property": ["r²SCAN single point with electric field gradients (14 atoms, 675 k-points): 1.7 min on 4 vCPUs (Intel Xeon).", "r²SCAN single point with electric field gradients on a coarser k-mesh as a check (14 atoms, 288 k-points): 71 s on 4 vCPUs (Intel Xeon).", "r²SCAN single point (14 atoms, 288 k-points): 19 s on 16 vCPUs (AMD EPYC).", "Together these used 16 vCPU-minutes."]}}